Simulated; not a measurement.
{"material": "amorphous La₃₉Hf₃₃Zr₂₈ oxide", "nominal_atomic_percent": {"Hf": 11.76, "La": 13.9, "O": 64.35, "Zr": 9.98}, "how_its_cells_were_made": "The learned potential PET-MAD-S 1.6 cooled 6 melts of about 100 atoms (starting temperature 4400 to 4500 K) at 98 to 99 K/ps, with its pressure corrected to DFT's, to 45% of their starting temperature, and then to 300 K in a few ps. VASP, in r²SCAN+rVV10 without spin, then relaxed each glass's atoms and volume at 0 K. Springs kept the hot anions from pairing. So fast a quench leaves more disorder than a real glass has, and the composition may really crystallise or unmix.", "cells": 6, "density": {"method": "The volume that VASP's r²SCAN+rVV10 gave after the learned potential's quench.", "known_error": "It was 4% from the measured density (root mean square) in 45 oxide glasses and dense films.", "g_per_cm3": 7.09}, "thermal_conductivity": {"method": "Calculated by the harmonic theory of Allen and Feldman, in r²SCAN+rVV10 without spin, by our plane-wave PAW DFT code. That relaxed each cell's atoms again at its volume, to 0.003 eV/Å, and found its force constants by perturbation theory, at 500 eV and Γ. They were interpolated to 4×4×4 wavevectors, with the long-ranged forces of the Born charges. A mode's diffusivity sums its couplings to the others by the heat flux, and we gave that sum's delta function a Gaussian's standard deviation of 0.98 to 1 meV, which is four spacings of the lower half of the modes. The modes have Bose–Einstein statistics, and the structure is frozen at every temperature. Anharmonicity, the long free paths of sound waves, any electrons' heat and a film's interfaces are left out.", "known_error": "It usually reads low, and it failed its check on films. For about 55 bulk oxide glasses at room temperature, it gave a median 0.8 of the measured value, and 0.65 to 1.1 for eight in ten. About a quarter of those were measured as diffusivities, which we multiplied by our own heat capacities. For 19 oxide and nitride films the median was 0.8 too, but that range was 0.5 to 1.6, and it predicted the changes between one laboratory's films no better than assuming none. In–Zn and In–Ga–Zn oxides read 0.45 to 0.75, and no oxide of Hf or Zr could be checked. Other temperatures are nearly unchecked, and the cold values can be much lower still, as Si₃N₄'s was at 100 K.", "numerical_tests": "In tests on three to fourteen oxide cells each, other k-points, a higher cutoff or HSE06 moved the value at 300 K by under 2%. Twice the atoms moved Al₂O₃'s by 2%, and SiO₂'s by −1 ± 8%. VASP's force constants, with our own sum, agreed within 3% in two cells.", "cautions": ["Some of these results are doubtful; see the notes after them."], "at_300_k_w_per_m_k": 0.79, "its_standard_error_over_the_cells": 0.01, "by_cell_at_300_k_w_per_m_k": {"1": 0.761, "2": 0.804, "3": 0.839, "4": 0.755, "5": 0.806, "6": 0.776}, "thermal_diffusivity_at_300_k_mm2_per_s": 0.336, "by_temperature_w_per_m_k": {"100 K": 0.41, "150 K": 0.56, "200 K": 0.666, "250 K": 0.74, "300 K": 0.79, "400 K": 0.85, "500 K": 0.883, "600 K": 0.902}, "notes_on_the_results": {"cautions": ["In cell 2, the Bragg reflections are near or over our limit for a glass, so there may be some crystalline order.", "In cell 1, some interpolated modes away from Γ are imaginary, and are left out."]}}, "minimum_thermal_conductivity": {"method": "Cahill and Pohl's formula, for comparison, with the speeds of sound from Voigt's averages of VASP's r²SCAN+rVV10 elastic constants. For those a learned potential proposed how the ions follow a strain.", "known_error": "For about 75 oxides and nitrides, the value at 300 K was a median 1.0 times the measured one, and 0.7 to 1.6 for eight in ten. Such cells' Young's moduli average about a fifth under the measured ones, so the speeds are probably a tenth low.", "longitudinal_and_transverse_speeds_km_per_s": [4.9, 2.51], "at_300_k_w_per_m_k": 0.86, "at_high_temperature_w_per_m_k": 0.95}, "thermodynamics": {"method": "Our harmonic sums over the same r²SCAN+rVV10 modes of our DFT code, at constant volume.", "known_error": "They weren't checked against measurements. They leave out anharmonicity, expansion, the glass transition and the configurational entropy.", "heat_capacity_j_per_g_k": {"100 K": 0.149, "150 K": 0.218, "200 K": 0.269, "250 K": 0.306, "300 K": 0.332, "400 K": 0.363, "500 K": 0.381, "600 K": 0.391}, "vibrational_entropy_at_300_k_j_per_k_and_mole_of_atoms": 22.1, "zero_point_energy_mev_per_atom": 60.7}, "vibrations": {"method": "Our sums over the same harmonic r²SCAN+rVV10 modes and Allen–Feldman diffusivities of our DFT code, with the cells pooled. A participation ratio is 1 where all atoms share a mode's energy equally.", "known_error": "They weren't checked against measurements. In four cells of various glasses, VASP's wavenumbers agreed within about 5 cm⁻¹ (root mean square). So small a cell describes the lowest band poorly, and overstates a localised mode's participation ratio.", "columns": ["per cent of the modes", "their mean diffusivity in mm²/s", "per cent of the conductivity at 300 K", "their mean participation ratio at Γ", "per cent of the infrared intensity at Γ, by the Born charges of every cell"], "by_wavenumber_per_cm": {"0 to 50": [2.1, 0.81, 6.2, 0.18, 0.3], "50 to 100": [9.4, 0.46, 16.1, 0.23, 1.3], "100 to 150": [11.4, 0.388, 16.2, 0.28, 3.3], "150 to 200": [9.3, 0.33, 10.8, 0.36, 5.5], "200 to 250": [9.0, 0.267, 8.1, 0.39, 8.8], "250 to 300": [8.5, 0.279, 7.7, 0.37, 15.8], "300 to 350": [8.4, 0.307, 7.9, 0.36, 18.6], "350 to 400": [7.3, 0.308, 6.5, 0.34, 13.9], "400 to 450": [7.1, 0.306, 5.8, 0.32, 9.3], "450 to 500": [6.9, 0.291, 5.0, 0.31, 7.8], "500 to 550": [6.0, 0.296, 4.0, 0.3, 6.4], "550 to 600": [4.7, 0.273, 2.7, 0.28, 4.6], "600 to 650": [3.0, 0.23, 1.3, 0.25, 1.8], "650 to 700": [2.8, 0.233, 1.1, 0.22, 1.1], "700 to 750": [2.6, 0.132, 0.5, 0.16, 0.9], "750 to 800": [1.5, 0.052, 0.1, 0.07, 0.6], "800 to 850": [0.1, 0.048, 0.0, 0.02, 0.1]}}, "dielectric_response": {"method": "Perturbation theory in r²SCAN+rVV10 by our DFT code, on a shifted 2×2×2 mesh, with the ions' part from the harmonic modes at Γ. One soft mode can dominate that part in a cell, so these are medians over every cell.", "known_error": "These weren't themselves checked against measurements. In 356 oxide cells both constants were a median 2% above those of a method in VASP, whose static constant erred by about 25% against measured oxides. That one was 1.6 to 1.8 times too high for five of nine films with much La or Zr, and only 0.4 to 0.6 of the four highest measured constants, those of Nb₂O₅, SrTa₂O₆, LaLuO₃ and a bismuth borate.", "electronic_dielectric_constant": 4.39, "static_dielectric_constant": 24.6, "mean_born_charges_e": {"Hf": 4.86, "La": 4.23, "O": -2.58, "Zr": 5.01}}, "run_times": ["r²SCAN+rVV10 relaxation, perturbation theory with a field and Allen–Feldman sums in our DFT code, 6 runs (98 to 101 atoms): 603 to 818 s each on 16 vCPUs (AMD EPYC)."]}